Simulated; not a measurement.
{"material": "amorphous SiO₂/largely crystalline HfO₂ with an oxide layer of 50% Cs and 50% Sc", "family": "dipole layers between amorphous silica and largely crystalline hafnia", "design": {"dopant": "Cs", "codopant": "Sc", "share": 50}, "added_cations_1e14_per_cm2": {"Cs": 3.63, "Sc": 3.63}, "method": "Learned potentials made this structure. NEP89 quenched the two films, and PET-MAD relaxed them, and then, with every mass set to 25 u, melted the middle of the stack at 5000 K, held it at 3200 K for 4.5 ps, cooled it to 1400 K in 9 ps and then to 100 K, and relaxed it. r²SCAN at 500 eV (PAW, Γ point, dipole correction) then relaxed it for up to 12 steps, towards 0.12 eV/Å. Atoms tagged 0 stayed where the potentials put them, and those tagged 2 moved as one body. The undoped stacks' and crystalline oxides' values were calculated beforehand in the DFT code, with the same PAW files. A threshold shift is the vacuum step of a blank, which is the same stack with a layer of HfO₂, less this stack's.", "check_against_measurements": "This method missed its check: for six elements, differences between mean shifts were 0.32 V off, where 0.25 was allowed and predicting no change gives 0.44. That supports a large change's direction, and not its size. The other quantities are unchecked. No measured shift was compared for Cs. Measured with Sc alone, in other stacks: −0.05 V for a whole film of its oxide, with fixed charge taken out (Adachi et al., ECS Transactions 11(4), 157, 2007).", "limits": "There is no silicon channel, gate metal or fixed charge, and the layer was put at the interface by hand. The potentials have no explicit long-range electrostatics. PET-MAD's energies favour large dipoles more than r²SCAN's do, so it probably exaggerates differences between layers. The slab's free faces can set its gap. The melt's height is fixed by an assumed volume for each oxide, which the added thickness mostly repeats.", "note": "This is one small glass. Its step scatters from glass to glass by 0.6 to 1.2 V, depending on the layer, so only the mean of many is a prediction. A state's shares are as the DFT code divides it among the atoms, and another division would give other shares.", "zero_of_the_shifts": "The blank only adds HfO₂ to HfO₂, which should shift nothing, yet its vacuum step lies 0.26 ± 0.05 V from that of the stack with no layer, for an unknown cause. So the zero of these shifts is unsure by about that much, and those from the blank were mostly more negative than the measured ones.", "threshold_shift_of_all_cells_V": {"mean": -1.004, "standard_error": 0.094, "cells": 127, "mean_from_the_stack_with_no_layer": -0.738}, "r2SCAN": {"vacuum_step_hafnia_less_silica_eV": -0.125, "slab_gap_eV": 4.288, "highest_filled_state_shares": {"O": 0.95, "Si": 0.0, "Hf": 0.04, "Cs": 0.0, "Sc": 0.0}, "lowest_empty_state_shares": {"O": 0.68, "Si": 0.22, "Hf": 0.02, "Cs": 0.06, "Sc": 0.02}, "threshold_shift_V": -2.261, "largest_force_left_eV_per_angstrom": 0.102, "dopants": {"Cs": {"effective_coordination_number": 6.56, "oxygen_bond_angstrom": 3.134, "share_of_its_oxygens_on_Si": 0.75, "share_of_its_oxygens_on_Hf": 0.29}, "Sc": {"effective_coordination_number": 4.4, "oxygen_bond_angstrom": 2.041, "share_of_its_oxygens_on_Si": 0.53, "share_of_its_oxygens_on_Hf": 0.47}}, "Si_O_Si_bridges": 42, "oxygens_on_one_Si": 12, "O_O_bonds": 0}, "structure_from_the_learned_potentials": {"cell_angstrom": [10.5, 10.5, 29.0], "elements": "O Si Si Si O O O Si O O O Si Si O Si O Si Si Si O Si O O Si O O O Si Si O O O O O Si O O Si O O Si O O O O Si O O Si O O O O Si O Si O O O Si Si O O Si O O O O O O O O Hf O O Hf O O O O Hf O O Hf Hf O Hf O O O Hf O Hf O O O O O Hf O Hf O O O Hf O O Hf O O Hf Hf O O Hf O O O O Hf Hf O O O O Hf O Hf O O Hf O O O Hf O O O Hf O Hf O O Hf Cs O O Sc Sc O Sc Cs Cs O O O O Cs O Sc", "tags": "1110001111100100011011100101100111000101100000110010101100000111001000012121221112122112221111122121211122121111212222112211112222121122222211211111111111111111", "positions_angstrom": [[2.962, 3.523, 12.115], [4.176, 3.015, 11.15], [6.713, 6.903, 9.118], [1.159, 3.825, 5.907], [6.919, 7.622, 5.923], [6.469, 1.469, 6.144], [9.305, 2.011, 13.04], [9.513, 3.6, 13.006], [6.739, 2.58, 14.214], [4.13, 2.793, 14.505], [4.263, 9.689, 11.183], [8.874, 3.632, 6.233], [10.361, 4.846, 8.408], [5.381, 0.524, 13.477], [3.841, 4.795, 5.711], [1.033, 4.197, 7.494], [7.846, 0.888, 6.822], [8.23, 1.222, 9.88], [3.416, 0.014, 10.079], [4.77, 3.497, 5.312], [8.439, 4.305, 10.301], [9.845, 0.822, 10.0], [3.216, 9.55, 13.544], [8.081, 8.376, 6.807], [1.217, 0.791, 8.144], [10.052, 4.376, 9.889], [1.856, 8.238, 7.325], [4.637, 9.72, 12.772], [0.538, 10.483, 9.339], [8.982, 2.022, 6.526], [10.392, 9.069, 8.777], [5.523, 3.279, 11.932], [6.02, 7.29, 10.556], [6.952, 6.164, 12.95], [2.26, 1.358, 7.041], [3.602, 4.779, 7.31], [3.718, 9.927, 8.535], [5.396, 1.8, 14.62], [2.317, 4.683, 5.119], [7.968, 2.84, 9.821], [1.87, 2.976, 13.191], [7.567, 8.204, 8.366], [1.594, 2.268, 5.893], [10.159, 4.002, 5.281], [4.715, 6.122, 5.39], [6.066, 3.047, 6.195], [4.502, 6.043, 12.611], [3.825, 1.542, 10.46], [0.318, 7.854, 7.8], [0.245, 6.421, 8.574], [1.807, 10.182, 10.332], [8.157, 9.908, 6.266], [1.924, 1.356, 12.98], [4.162, 3.597, 8.253], [9.276, 4.26, 14.447], [5.769, 6.96, 12.214], [7.372, 3.883, 5.671], [3.384, 2.216, 7.854], [7.768, 0.681, 8.407], [3.17, 9.232, 7.158], [5.41, 7.195, 6.399], [4.047, 3.987, 9.799], [7.653, 5.602, 9.608], [2.022, 0.085, 13.992], [5.585, 6.609, 7.914], [2.811, 0.039, 6.265], [0.586, 3.796, 12.586], [9.612, 7.793, 6.68], [8.996, 4.578, 7.555], [4.389, 8.449, 6.467], [5.712, 3.369, 7.767], [5.644, 8.468, 12.908], [4.135, 0.015, 23.452], [1.804, 3.206, 17.822], [5.608, 0.016, 22.068], [2.934, 0.046, 19.64], [2.843, 8.773, 23.825], [8.128, 7.015, 21.873], [9.766, 6.713, 18.933], [6.807, 8.711, 20.293], [9.911, 10.481, 15.477], [8.131, 3.516, 21.874], [10.16, 1.704, 16.562], [4.135, 3.516, 23.455], [6.72, 5.269, 22.359], [4.03, 8.88, 19.457], [0.321, 1.852, 18.561], [5.603, 7.017, 22.065], [0.036, 1.766, 23.876], [0.036, 8.767, 23.878], [3.167, 2.211, 16.337], [9.808, 3.766, 18.719], [8.111, 3.381, 19.738], [3.578, 0.843, 17.87], [1.825, 5.154, 20.153], [2.882, 0.017, 21.867], [5.283, 8.765, 23.881], [1.61, 8.722, 20.264], [9.387, 3.516, 23.456], [4.229, 1.841, 19.982], [1.469, 5.27, 22.354], [1.663, 1.954, 20.158], [8.293, 10.27, 14.436], [1.757, 3.284, 14.82], [1.473, 1.768, 22.352], [0.351, 7.019, 22.063], [10.11, 9.007, 16.707], [6.723, 1.766, 22.361], [6.807, 1.806, 20.226], [9.17, 9.015, 19.474], [5.516, 1.667, 18.336], [7.915, 7.111, 19.648], [5.607, 3.517, 22.068], [7.294, 5.213, 20.246], [1.472, 8.768, 22.351], [0.356, 0.018, 22.062], [0.034, 5.268, 23.878], [5.281, 5.267, 23.881], [1.86, 7.145, 18.197], [3.089, 3.518, 19.589], [9.385, 7.017, 23.455], [8.133, 0.01, 21.875], [4.248, 5.511, 19.121], [1.157, 10.486, 18.484], [6.87, 6.615, 18.032], [7.824, 10.437, 19.756], [2.88, 3.518, 21.871], [9.39, 0.014, 23.454], [8.094, 5.269, 23.829], [8.096, 1.768, 23.83], [0.354, 8.558, 18.541], [2.84, 5.272, 23.824], [5.222, 1.373, 16.157], [6.796, 0.197, 18.132], [6.721, 8.767, 22.358], [2.876, 7.026, 21.869], [0.355, 3.519, 22.063], [2.844, 1.769, 23.824], [4.132, 7.018, 23.453], [5.284, 1.766, 23.881], [3.142, 7.158, 19.744], [2.263, 0.606, 15.494], [8.094, 8.766, 23.831], [5.695, 5.043, 17.641], [2.364, 6.25, 10.819], [8.555, 4.351, 11.902], [9.225, 1.479, 19.646], [5.747, 4.582, 13.64], [7.62, 1.078, 13.093], [0.393, 5.42, 16.508], [0.025, 3.706, 15.847], [8.324, 6.916, 15.506], [2.664, 6.865, 15.273], [6.834, 3.406, 18.136], [5.544, 5.164, 15.684], [7.525, 0.534, 11.134], [0.618, 9.792, 14.012], [9.021, 8.481, 11.865], [4.29, 3.375, 17.755], [0.602, 5.363, 18.429]]}, "structure_after_r2SCAN": {"cell_angstrom": [10.5, 10.5, 29.0], "elements": "O Si Si Si O O O Si O O O Si Si O Si O Si Si Si O Si O O Si O O O Si Si O O O O O Si O O Si O O Si O O O O Si O O Si O O O O Si O Si O O O Si Si O O Si O O O O O O O O Hf O O Hf O O O O Hf O O Hf Hf O Hf O O O Hf O Hf O O O O O Hf O Hf O O O Hf O O Hf O O Hf Hf O O Hf O O O O Hf Hf O O O O Hf O Hf O O Hf O O O Hf O O O Hf O Hf O O Hf Cs O O Sc Sc O Sc Cs Cs O O O O Cs O Sc", "tags": "1110001111100100011011100101100111000101100000110010101100000111001000012121221112122112221111122121211122121111212222112211112222121122222211211111111111111111", "positions_angstrom": [[2.775, 3.514, 12.015], [4.028, 3.0, 11.11], [6.707, 6.909, 9.09], [1.159, 3.825, 5.907], [6.919, 7.622, 5.923], [6.469, 1.469, 6.144], [9.183, 1.964, 12.938], [9.343, 3.557, 12.919], [6.516, 2.478, 14.146], [3.783, 2.487, 14.238], [4.287, 9.63, 11.064], [8.874, 3.632, 6.233], [10.361, 4.846, 8.408], [5.33, 0.406, 13.316], [3.841, 4.795, 5.711], [1.033, 4.197, 7.494], [7.846, 0.888, 6.822], [8.223, 1.211, 9.872], [3.382, -0.009, 10.052], [4.77, 3.497, 5.312], [8.389, 4.29, 10.224], [9.841, 0.84, 9.987], [3.113, 9.519, 13.352], [8.081, 8.376, 6.807], [1.217, 0.791, 8.144], [10.022, 4.377, 9.881], [1.856, 8.238, 7.325], [4.572, 9.62, 12.655], [0.527, 10.484, 9.34], [8.982, 2.022, 6.526], [10.392, 9.069, 8.777], [5.388, 3.199, 11.879], [6.002, 7.297, 10.504], [6.856, 6.092, 12.834], [2.26, 1.358, 7.041], [3.602, 4.779, 7.31], [3.718, 9.927, 8.535], [5.16, 1.673, 14.423], [2.317, 4.683, 5.119], [7.953, 2.822, 9.741], [1.682, 2.89, 13.06], [7.567, 8.204, 8.366], [1.594, 2.268, 5.893], [10.159, 4.002, 5.281], [4.715, 6.122, 5.39], [6.066, 3.047, 6.195], [4.411, 5.941, 12.414], [3.719, 1.522, 10.438], [0.318, 7.854, 7.8], [0.245, 6.421, 8.574], [1.787, 10.128, 10.317], [8.157, 9.908, 6.266], [1.723, 1.292, 12.692], [4.162, 3.597, 8.253], [8.975, 4.178, 14.34], [5.67, 6.883, 12.108], [7.372, 3.883, 5.671], [3.384, 2.216, 7.854], [7.768, 0.681, 8.407], [3.17, 9.232, 7.158], [5.41, 7.195, 6.399], [3.97, 3.993, 9.78], [7.632, 5.601, 9.548], [1.788, -0.057, 13.591], [5.585, 6.609, 7.914], [2.811, 0.039, 6.265], [0.414, 3.791, 12.507], [9.612, 7.793, 6.68], [8.996, 4.578, 7.555], [4.389, 8.449, 6.467], [5.712, 3.369, 7.767], [5.517, 8.345, 12.873], [3.79, -0.273, 23.111], [1.446, 2.938, 17.553], [5.262, -0.272, 21.726], [2.584, -0.241, 19.317], [2.497, 8.484, 23.483], [7.782, 6.726, 21.532], [9.485, 6.459, 18.748], [6.501, 8.426, 19.966], [9.995, 10.224, 15.176], [7.785, 3.227, 21.533], [9.876, 1.408, 16.312], [3.79, 3.227, 23.114], [6.374, 4.98, 22.017], [3.692, 8.61, 19.124], [-0.03, 1.562, 18.28], [5.257, 6.728, 21.724], [-0.309, 1.477, 23.534], [-0.31, 8.478, 23.536], [2.82, 1.965, 16.081], [9.426, 3.495, 18.275], [7.766, 3.099, 19.389], [3.198, 0.56, 17.533], [1.506, 4.863, 19.847], [2.536, -0.272, 21.525], [4.938, 8.476, 23.539], [1.26, 8.442, 19.926], [9.042, 3.227, 23.114], [3.869, 1.533, 19.666], [1.123, 4.982, 22.012], [1.319, 1.672, 19.849], [8.294, 10.072, 14.23], [1.461, 3.077, 14.689], [1.127, 1.479, 22.01], [0.006, 6.731, 21.721], [10.204, 8.632, 16.242], [6.377, 1.477, 22.019], [6.45, 1.542, 19.874], [8.717, 8.775, 18.76], [5.175, 1.403, 18.041], [7.592, 6.839, 19.315], [5.262, 3.228, 21.727], [6.927, 4.923, 19.88], [1.126, 8.48, 22.009], [0.011, -0.271, 21.72], [-0.312, 4.979, 23.536], [4.935, 4.979, 23.54], [1.56, 6.84, 17.902], [2.74, 3.228, 19.298], [9.04, 6.728, 23.113], [7.788, -0.279, 21.533], [3.942, 5.263, 18.834], [0.795, 10.208, 18.194], [6.562, 6.35, 17.706], [7.464, 10.152, 19.398], [2.534, 3.23, 21.529], [9.044, -0.275, 23.113], [7.748, 4.98, 23.487], [7.751, 1.48, 23.488], [0.061, 8.262, 18.194], [2.494, 4.984, 23.483], [4.906, 1.169, 15.919], [6.356, -0.128, 17.829], [6.375, 8.478, 22.017], [2.53, 6.737, 21.527], [0.009, 3.23, 21.721], [2.498, 1.481, 23.482], [3.787, 6.73, 23.112], [4.938, 1.477, 23.539], [2.826, 6.885, 19.437], [1.715, 0.393, 15.153], [7.748, 8.477, 23.49], [5.382, 4.777, 17.389], [2.022, 6.241, 11.076], [8.407, 4.318, 11.817], [8.865, 1.221, 19.346], [5.7, 4.496, 13.488], [7.535, 0.96, 13.063], [0.136, 5.211, 16.269], [-0.333, 3.481, 15.742], [7.991, 6.95, 15.338], [2.406, 6.721, 15.104], [6.497, 3.112, 17.792], [5.23, 4.951, 15.442], [7.489, 0.499, 11.087], [0.468, 9.544, 13.453], [8.926, 8.321, 11.699], [3.926, 3.128, 17.47], [0.281, 5.1, 18.177]]}, "run_times": ["melt and quench of 2 cells with the learned potential PET-MAD, 64 runs (160 atoms): 2,066 to 4,854 s each on 4 vCPUs (AMD EPYC, Intel Xeon).", "r²SCAN relaxation, 127 runs (160 atoms): 124 to 1,353 s each on 16 vCPUs (AMD EPYC, Intel Xeon).", "HSE06 single point, 4 runs (160 atoms): 469 to 1,361 s each on 16 vCPUs (AMD EPYC, Intel Xeon)."]}